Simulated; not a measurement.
{"material": "amorphous Al₅₆Si₄₄ oxynitride with 44% N", "nominal_atomic_percent": {"Al": 23.24, "N": 25.74, "O": 32.76, "Si": 18.26}, "how_its_cells_were_made": "The learned potential PET-MAD-S 1.6 cooled 6 melts of about 100 atoms (starting temperature 3600 to 4200 K) at 80 to 91 K/ps, with its pressure corrected to DFT's, to 45% of their starting temperature, and then to 300 K in a few ps. VASP, in r²SCAN+rVV10 without spin, then relaxed each glass's atoms and volume at 0 K. Springs kept the hot anions from pairing. So fast a quench leaves more disorder than a real glass has, and the composition may really crystallise or unmix.", "cell": "Number 3 of 6. One cell's values scatter about the glass's.", "atoms_in_the_cell": {"Al": 22, "N": 26, "O": 32, "Si": 19}, "structure": {"method": "A learned potential's quench, last relaxed in r²SCAN+rVV10 by our DFT code.", "cubic_cell_side_angstrom": 10.367, "positions_angstrom": {"Al": [[3.89, 10.17, 8.44], [3.89, 5.89, 0.83], [4.63, 8.65, 1.1], [5.78, 6.67, 5.9], [5.19, 0.01, 5.58], [9.26, 8.45, 2.16], [7.93, 3.48, 2.41], [0.13, 4.81, 5.93], [3.23, 4.41, 8.94], [8.31, 6.8, 7.56], [6.54, 8.35, 3.33], [8.61, 10.03, 8.36], [8.0, 3.09, 5.24], [2.97, 7.43, 9.2], [3.75, 10.1, 3.56], [6.16, 1.71, 3.04], [3.28, 1.89, 7.05], [5.7, 4.8, 3.54], [4.13, 7.08, 3.67], [7.89, 9.08, 5.93], [0.57, 8.5, 7.76], [4.01, 0.94, 1.01]], "N": [[4.74, 8.69, 2.92], [7.96, 1.94, 3.68], [10.08, 5.01, 10.04], [3.55, 8.51, 7.87], [7.54, 4.62, 4.23], [8.92, 7.45, 0.66], [4.67, 9.98, 10.1], [4.85, 0.81, 7.17], [9.62, 3.27, 6.16], [2.34, 7.21, 3.53], [4.27, 5.95, 9.34], [1.15, 7.25, 8.96], [2.75, 0.38, 2.25], [5.84, 0.85, 1.51], [6.57, 1.64, 9.24], [6.55, 2.64, 6.38], [4.57, 4.19, 4.94], [8.41, 2.97, 0.67], [3.09, 7.6, 0.76], [0.65, 8.9, 2.01], [7.13, 6.86, 8.96], [10.02, 5.96, 4.57], [2.45, 0.97, 8.35], [0.72, 6.22, 2.01], [5.91, 5.32, 7.13], [0.1, 2.44, 9.01]], "O": [[4.95, 1.0, 4.12], [8.17, 7.42, 3.33], [1.7, 4.71, 8.1], [10.36, 0.87, 2.93], [6.23, 7.83, 1.01], [9.03, 10.06, 5.02], [0.75, 3.12, 1.27], [7.06, 10.01, 7.28], [2.8, 3.43, 2.92], [3.52, 9.66, 5.31], [7.55, 9.56, 9.89], [3.31, 2.41, 0.44], [4.08, 3.44, 7.63], [0.95, 0.64, 0.38], [4.05, 7.2, 5.61], [8.54, 1.29, 7.62], [0.07, 10.08, 8.56], [4.52, 5.68, 2.42], [6.43, 9.27, 4.91], [8.22, 3.66, 8.47], [1.43, 8.28, 6.24], [5.88, 6.64, 4.12], [8.14, 9.76, 2.6], [7.43, 7.32, 6.13], [6.2, 4.35, 9.81], [2.62, 2.4, 5.51], [2.67, 4.67, 0.42], [6.1, 3.42, 2.47], [9.1, 8.46, 7.49], [8.77, 5.16, 2.15], [9.84, 5.81, 7.41], [1.75, 4.79, 4.8]], "Si": [[9.33, 2.71, 7.72], [5.32, 3.86, 6.48], [1.76, 7.63, 1.93], [1.11, 0.15, 1.93], [10.0, 3.31, 0.07], [8.57, 5.85, 3.75], [5.9, 5.66, 8.81], [3.0, 3.63, 4.55], [0.55, 5.72, 8.72], [1.12, 6.05, 3.72], [2.36, 3.34, 1.35], [1.0, 0.98, 9.17], [7.31, 3.14, 9.74], [9.72, 5.99, 1.0], [8.92, 0.51, 3.61], [6.54, 1.31, 7.51], [3.04, 8.36, 6.28], [7.45, 7.83, 10.31], [6.25, 0.37, 10.34]]}}, "density": {"method": "The volume that VASP's r²SCAN+rVV10 gave after the learned potential's quench.", "known_error": "It was 4% from the measured density (root mean square) in 45 oxide glasses and dense films.", "g_per_cm3": 2.99}, "thermal_conductivity": {"method": "Calculated by the harmonic theory of Allen and Feldman, in r²SCAN+rVV10 without spin, by our plane-wave PAW DFT code. That relaxed the cell's atoms again at its volume, to 0.003 eV/Å, and found its force constants by perturbation theory, at 500 eV and Γ. They were interpolated to 4×4×4 wavevectors, with the long-ranged forces of the Born charges. A mode's diffusivity sums its couplings to the others by the heat flux, and we gave that sum's delta function a Gaussian's standard deviation of 1.7 meV, which is four spacings of the lower half of the modes. The modes have Bose–Einstein statistics, and the structure is frozen at every temperature. Anharmonicity, the long free paths of sound waves, any electrons' heat and a film's interfaces are left out.", "known_error": "It usually reads low, and it failed its check on films. For about 55 bulk oxide glasses at room temperature, it gave a median 0.8 of the measured value, and 0.65 to 1.1 for eight in ten. About a quarter of those were measured as diffusivities, which we multiplied by our own heat capacities. For 19 oxide and nitride films the median was 0.8 too, but that range was 0.5 to 1.6, and it predicted the changes between one laboratory's films no better than assuming none. In–Zn and In–Ga–Zn oxides read 0.45 to 0.75, and no oxide of Hf or Zr could be checked. Other temperatures are nearly unchecked, and the cold values can be much lower still, as Si₃N₄'s was at 100 K.", "cautions": ["Some of these results are doubtful; see the notes after them."], "at_300_k_w_per_m_k": 1.37, "along_x_y_and_z_at_300_k_w_per_m_k": [1.41, 1.3, 1.39], "by_temperature_w_per_m_k": {"100 K": 0.511, "150 K": 0.819, "200 K": 1.06, "250 K": 1.24, "300 K": 1.37, "400 K": 1.55, "500 K": 1.65, "600 K": 1.72}, "notes_on_the_results": {"cautions": ["In this cell, halving or doubling the Gaussian changes the value at 100 K by 12%."]}}, "dielectric_response": {"method": "Perturbation theory in r²SCAN+rVV10 by our DFT code, on a shifted 2×2×2 mesh, with the ions' part from the harmonic modes at Γ. One soft mode can dominate that part in a cell.", "known_error": "These weren't themselves checked against measurements. In 356 oxide cells both constants were a median 2% above those of a method in VASP, whose static constant erred by about 25% against measured oxides. That one was 1.6 to 1.8 times too high for five of nine films with much La or Zr, and only 0.4 to 0.6 of the four highest measured constants, those of Nb₂O₅, SrTa₂O₆, LaLuO₃ and a bismuth borate.", "electronic_dielectric_constant": 3.27, "static_dielectric_constant": 7.96, "mean_born_charges_e": {"Al": 2.74, "N": -2.27, "O": -1.95, "Si": 3.21}}, "run_times": ["r²SCAN+rVV10 relaxation, perturbation theory with a field and Allen–Feldman sums in our DFT code (99 atoms): 317 s on 16 vCPUs (AMD EPYC)."]}